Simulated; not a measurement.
{"formula": "SrCaLa2Rh", "space_group": "P4/mmm", "property": "optical response and colour of a metal", "method": {"name": "r²SCAN", "program": "dft", "known_error": "In our tests on 21 metals, its reflectance near 633 nm missed the measured one by 4 percentage points in the median, but by 19 to 28 in copper, TiN and AuAl₂, and in an earlier test by 38 in VN."}, "notes": ["The spectrum is that of independent particles, without local fields or spin–orbit coupling. The free electrons' damping isn't calculated, but taken as 0.1 eV. The transitions between bands are smeared by 0.1 eV, and their lifetimes, which would smooth peaks and dips, are left out.", "A reflectance is a flat surface's at normal incidence, and the colour is that of its mirror reflection in daylight. They and ε are means over polarisations. The film is free-standing and has that mean ε, and the sunlight is AM1.5G. The sphere is far smaller than the wavelength, and a value for a range is a mean over photon energy.", "r²SCAN misplaces the f levels of La, so the transitions from or to them are unreliable.", "The lowest plasmon is taken as the first energy at which ε₁ rises through zero with an ε₂ under 2, or under 5 if that zero is sharp. The strongest peak of energy loss can lie far higher. Over 8 eV ε₁ often grazes zero, so the plasmon can be many eV wide, and another zero could have counted. Its energy hasn't been tested against measurement."], "values": {"unscreened_plasma_energy_of_free_electrons_eV": 2.61, "least_unscreened_plasma_energy_over_polarisations_eV": 2.32, "polarisation_of_plasmon_and_onset": "across c", "lowest_plasmon_eV": 9.76, "interband_onset_eV": null, "reflectance_percent": {"450 nm": 46, "550 nm": 56, "633 nm": 56, "650 nm": 55}, "permittivity_at_633_nm": {"ε1": -2.4, "ε2": 15}, "interband_ε2": {"0.5 eV": 44, "0.75 eV": 43, "1 eV": 25, "1.25 eV": 19, "1.5 eV": 17, "2 eV": 15, "3 eV": 8.4, "5 eV": 3.8}, "plasmonic_quality_−ε1/ε2_at_633_nm": 0.16, "colour_CIELAB": {"L*": 79, "a*": -1, "b*": 8, "C*": 8}, "sunlight_absorbed_by_an_opaque_piece_percent": 45, "daylight_through_a_10_nm_film_percent": 34, "width_of_hyperbolic_range_eV": 0.0, "absorption_of_a_small_sphere_in_water_um2_per_um3": {"400 to 700 nm": 28, "700 to 1350 nm": 7.4}, "mean_interband_ε2_from_800_to_2500_nm": 29}, "structure": {"cell": {"a": 5.618, "c": 6.012}, "sites": [["Sr", "1a", 0, 0, 0], ["Ca", "1c", 0.5, 0.5, 0], ["La", "2e", 0, 0.5, 0.5], ["Rh", "1d", 0.5, 0.5, 0.5]], "relaxed_in": "r²SCAN", "starting_structure": "a calculated one from the Alexandria database"}, "ground_state": {"method": "r²SCAN", "program": "dft", "energy_above_hull_meV_per_atom": 50, "magnetic_order": "none"}, "notes_on_the_results": {"notes": ["The free electrons' plasma energy is 2.61 eV (2.7 across c and 2.3 along c). The plasmon is given for light polarised across c, where the crystal conducts best. That polarisation's ε₁ first rises through zero at 0.51 eV, but with an ε₂ of 43 that is too damped to count as a plasmon. The lowest zero that is sharp, or has little loss, is the plasmon at 9.76 eV.", "Up to 8 eV, the mean ε₂ of the transitions between bands has a local peak of 2.9 at 6.7 eV. For light polarised across c, the ε₂ of the transitions between bands is already over 1 at 0.3 eV, the lowest energy that is looked at, so no onset is given. A clear window, in which it stays under 1 just above the plasmon, is looked for only where the plasmon lies under 5 eV.", "At 633 nm, by axis, ε is 0.18 + 18i across c and −7.7 + 9.8i along c. Depending on the polarisation, it reflects 52% across c and 63% along c, a contrast of 11 points.", "Between 0.5 and 5 eV, a small sphere of it in water absorbs with its most prominent peak at 4.60 eV, where its cross-section for each volume is 127 μm² per μm³ and ε is −3.0 + 3.1i for the polarisation that absorbs most. The sphere's plasmon needs ε₁ near −3.5 and a small ε₂.", "From 5.11 eV to 6.65 eV, ε₁ is negative for one polarisation and positive for another, and that is the widest of several such stretches. But to count as hyperbolic it has to be larger in size than ε₂ in both, and no such range is 0.05 eV wide. Within that stretch it comes nearest at 5.56 eV, where ε is −2.3 + 2.9i across c and 0.57 + 2.8i along c."]}, "run_times": {"this_property": ["r²SCAN single point with independent-particle optics (5 atoms, 320 k-points, 80-point k-mesh for the optics, 121 bands, k·p interpolation between the k-points): 45 s on 4 vCPUs (AMD EPYC)."]}}